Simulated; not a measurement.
{"formula": "Ge3TeSe2", "space_group": "P3m1", "property": "point defect", "of": {"defect": "interstitial Te"}, "method": {"name": "r²SCAN+rVV10 supercell at one k-point, searched from several starting structures in PBEsol, corrected for its size, and set against HSE06's band edges", "program": "VASP 6.6.1, with our DFT code for the band edges and the permittivity, and pydefect 0.10.1 for the correction"}, "notes": ["Charges from +2 to −2 were calculated, in a supercell of 54 atoms whose images lie 12.0 Å apart. There, at one mean-value k-point, away from Γ, VASP relaxed 23 defect structures with PBEsol, and then, with r²SCAN+rVV10, the best at each charge that the defect held. A relaxation stops, often at its first step in the second functional, once it is predicted to gain under 4 meV more in the first or 8 meV in the second, and that gain is counted. One that runs out of steps may have up to 50 meV left. The size correction (after Kumagai and Oba) uses a static permittivity of 35 to 99 by axis.", "Each charge's spin was chosen at a k-point that splits degenerate levels, and in PBEsol unless another came close there, so a higher one may be the true one. Only its likeliest places were calculated, so a lower one may have been missed. Only the nearest neighbours are listed, so longer bonds may be left out.", "The remaining notes are on the crystal's structure and ground state.", "Without spin–orbit coupling, a narrow gap in r²SCAN+rVV10 of a compound of Sb, Te, Hg or Tl can be too wide as well as too narrow.", "With spin–orbit coupling a gap in r²SCAN+rVV10 is usually too narrow, so it needn't be nearer the real one than the gap without."], "caution": "Some of these results are doubtful; see the notes after them.", "values": {"host_band_gap_eV": 0.69, "stable_charges": [0, -2], "transition_levels": [{"charges": "0/-2", "above_valence_band_eV": 0.53, "below_conduction_band_eV": 0.17}], "formation_energy_with_fermi_level_at_valence_band_top_eV": {"0": 2.87, "-1": 3.6, "-2": 3.92}, "formation_energy_with_fermi_level_in_mid_gap_eV": 2.87, "growth_for_these_energies": {"favours_the_defect": "most", "chemical_potentials_from_elements_at_0_K_eV": {"Te": -0.07}, "in_equilibrium_with": ["the phases into which the crystal would decompose, in its place", "solid GeSe from Alexandria", "solid GeTe from Alexandria", "solid GeSe₂ from the Materials Project"]}, "opposite_growth": {"chemical_potentials_from_elements_at_0_K_eV": {"Te": -0.14}, "in_equilibrium_with": ["the phases into which the crystal would decompose, in its place", "elemental Ge", "solid GeTe from Alexandria"], "adds_to_formation_energy_eV": 0.06}, "capture_of_a_carrier": {"charge_before": -1, "captures": "electron", "zero_phonon_line_eV": 0.37, "relaxation_energy_eV": 0.32, "mean_phonon_energy_meV": 14, "huang_rhys_factor": 22.8, "classical_barrier_to_nonradiative_capture_eV": 0.0, "emission_peak_if_radiative_eV": null, "emission_width_at_300_K_eV": null}}, "structure": {"cell": {"a": 4.007, "c": 10.456}, "sites": [["Ge", "1a", 0, 0, 0], ["Ge", "1b", "1/3", "2/3", 0.323], ["Ge", "1c", "2/3", "1/3", 0.6801], ["Te", "1a", 0, 0, 0.4702], ["Se", "1b", "1/3", "2/3", 0.8038], ["Se", "1c", "2/3", "1/3", 0.1246]], "relaxed_in": "r²SCAN+rVV10", "starting_structure": "a calculated one from the Open Quantum Materials Database"}, "ground_state": {"method": "r²SCAN+rVV10", "program": "our DFT code", "energy_above_hull_meV_per_atom": 55, "magnetic_order": "none"}, "notes_on_the_results": {"notes": ["Aligned by the mean electrostatic potential, HSE06's valence-band top lies 0.06 eV below r²SCAN+rVV10's, and its conduction-band bottom 0.09 eV above r²SCAN+rVV10's, whose gap is 0.54 eV with the supercell's settings. These values leave out spin–orbit coupling, which narrows the ground state's gap by 0.12 eV. Unless it is said below, a deep level stays put while those edges move, so its depth changes by that edge's shift.", "The level (0/−2) takes more than one electron at once (negative U), and there the charge −1 lies 0.20 eV higher.", "At a charge of −2, it has 4 Ge at 2.68 to 2.92 Å, 1 Te at 3.10 Å and 2 Se at 3.13 Å, and one Ge atom has moved 1.6 Å away from it. At a charge of 0, it has 3 Ge at 2.69 to 2.75 Å and 1 Te at 2.74 Å, and one Te atom has moved 1.5 Å away from it.", "These energies put the crystal 55 meV per atom above its competing phases of other formulas, so it is taken as level with them, which narrows the chemical potentials' range or fixes them. From its element at 0 K, whatever else that would form, it costs 0.07 eV less.", "At a charge of −1 the defect can capture an electron from the conduction-band bottom, which frees 0.37 eV. The atoms then move, by 6.5 amu^½ Å in mass-weighted distance, and give 0.32 eV to phonons, so the emission peaks at 0.05 eV. Of that relaxation, 0.04 eV is the correction for the cell's size, mostly for the ions' polarisation beyond it. The motion and its forces are only those within the cell. By the forces that set off that motion, the phonons' mean energy is 14 meV, and so the Huang–Rhys factor is 23. That makes the band 0.16 eV wide at half its height in the cold, and 0.31 eV at 300 K. The two states' parabolas cross 0.00 eV up, which is the classical barrier to capture without light. Any error in HSE06's gap passes into these energies. This capture is at the level (−1/−2), 0.33 eV above the valence-band top and 0.37 eV below the conduction-band bottom. That isn't among the levels above, since the state at a charge of −1 misses being stable by 0.20 eV where it comes nearest. In that state, with one unpaired electron and 43% of the atoms' spin on one Te and one Se, it has 3 Ge at 2.67 to 2.91 Å, 1 Se at 2.89 Å and 1 Te at 3.10 Å, and one Ge atom has moved 1.6 Å away from it. Stiff modes rule the phonons' mean energy, so the Huang–Rhys factor is a lower bound. By these energies so much of what the capture frees goes to phonons that it would hardly give light, so its peak and width are only for information. In our tests in GaN, this method's emission peaks were 0.15 to 0.9 eV too low.", "That near the conduction-band bottom, and at so high a charge, (0/−2) may not lie in the gap at all, given the error of the correction for the cell's size.", "These further numbers aren't settled. A state at a charge of +2 isn't counted, since a carrier is too loosely held for this method to be trusted on its energy. If it is counted, then by r²SCAN+rVV10's own states, at +2, +1, 0, −1 and −2, (+2/0) lies 0.08 eV above the valence-band top. A carrier in a wide orbital is counted from its band edge there, and moves with it from r²SCAN to HSE06. The energy of so spread a hole depends on the cell. At its one k-point, the perfect crystal's highest filled level lies 0.12 eV below the valence-band top.", "No growth is in equilibrium with so unstable a crystal. Its own atoms' chemical potentials are on average 0.06 eV higher than those that are used, and one element's may be many times that, which would shift the formation energies, but not the levels."], "on_the_method": {"known_error": "This sort of defect wasn't checked systematically, but donors' levels deeper than 0.1 eV were 0.4 eV from measured ones on average, and anion vacancies' 0.6 eV; formation energies were 0.5 eV off for Schottky and Frenkel pairs, nearly all in halides, and a like calculation of neutral oxygen vacancies was 0.8 eV off."}}, "run_times": {"this_property": ["Our DFT code, r²SCAN single point, 2 runs (6 atoms): 5 s (72 k-points) and 8 s (243 k-points) on 4 vCPUs.", "Our DFT code, r²SCAN single point with band energies (6 atoms, 192 k-points, bands at 124 k-points): 11 s on 16 vCPUs (Intel Xeon).", "Our DFT code, r²SCAN single point with band energies, 2 runs (6 atoms, 192 k-points): 6 s (bands at 15 k-points) and 14 s (bands at 39 k-points) on 4 vCPUs.", "Our DFT code, HSE06 single point with band energies, 2 runs (6 atoms, 144 k-points): 58 s (bands at 1 k-point) and 1.9 min (bands at 5 k-points) on 16 vCPUs.", "Our DFT code, r²SCAN single point with band energies (6 atoms, 144 k-points, bands at 4 k-points): 9 s on 4 vCPUs (Intel Xeon Platinum 8488C).", "Our DFT code, r²SCAN DFPT Γ-point phonons, permittivity and Born charges with their ground state (6 atoms, 243 k-points, 1,125-point k-mesh for the density and further k-points of its own for the field's response): 12 min on 4 vCPUs (Intel Xeon Platinum 8488C).", "pydefect, finite-size charge corrections, 21 runs: 2 to 3 s each on 4 vCPUs, summing to 47 s.", "Its runs, timed or not, include those on the perfect crystal, and any on an element, but not those behind its hull of competing phases."]}}